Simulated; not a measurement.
{"formula": "K3CeSb2O6", "space_group": "P-3m1", "property": "magnetic ground state among collinear orders", "method": {"name": "r²SCAN+U (U = 1 eV on Ce)", "program": "dft", "known_error": "On oxides and halides of Ce and uranium we have tested it on only two measured magnets, which are too few to give its error."}, "notes": ["The moments are spins alone, and a site's is that within a sphere whose radius is about 0.4 of its atom's shortest bond.", "The values with spin–orbit coupling rest on a further run, with no atom moved and the spins started along c. All the others leave it out. A small change in Ce's spin doesn't show that the coupling matters little.", "The electrons with a U may settle in several states, and this is the lowest that a search found in this cell. The moment on Ce is the spin alone, without the orbital moment, which opposes the spin and is usually larger.", "In our tests on UO₂, CeO₂ and CeF₃, the gap in r²SCAN+U was about 1 to 3 eV too narrow (against the measured gaps in Chen and Kaltsoyannis, J. Phys. Chem. C 126, 11426, 2022; Lukens et al., Chemical Science, 2023; and Itoh et al., Journal of Luminescence, 2009)."], "caution": "Some of these results are doubtful; see the notes after them.", "values": {"magnetic_order": "ferromagnetic", "kind_of_order_is_decided_in_this_method": false, "net_moment_μB_per_formula_unit": 1.0, "magnetisation_T": 0.049, "site_moments_μB": {"Ce": 0.94}, "with_spin_orbit": {"sizes_of_spin_moments_μB": {"Ce": 0.93}, "net_spin_moment_μB_per_formula_unit": 0.99}, "without_it_on_the_same_k_points": {"sizes_of_spin_moments_μB": {"Ce": 0.94}, "net_spin_moment_μB_per_formula_unit": 1.0}}, "structure": {"cell": {"a": 6.185, "c": 7.156}, "sites": [["K", "1a", 0, 0, 0], ["K", "2d", "1/3", "2/3", 0.359], ["Ce", "1b", 0, 0, 0.5], ["Sb", "2d", "1/3", "2/3", 0.8326], ["O", "6i", 0.1765, 0.8235, 0.6988]], "relaxed_in": "r²SCAN+U (U = 1 eV on Ce)", "starting_structure": "a guess, made by putting other elements into another crystal's structure, and relaxing or resizing it with learned potentials"}, "ground_state": {"method": "r²SCAN+U", "program": "dft", "energy_above_hull_meV_per_atom": 0}, "notes_on_the_results": {"notes": ["The lowest orders that were compared lie within 1 meV per magnetic atom of each other, so in this method the crystal would order only below about 10 K, if at all, unless other pairs of spins couple more strongly.", "The magnetic order is undecided, since the lowest states are too close to rank with confidence. One of them has opposed spins and no net moment, and the values are for another.", "This is the lowest state found from five collinear starts. With the full k-points, and relaxed only where that promised a gain, the best other state, in which the share of Ce–Ce pairs that are opposed is none at 6.19 Å and all at 7.16 Å, lies within 0.1 meV per Ce of it."]}}